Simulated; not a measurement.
{"formula": "Zr3Ag4Zn2", "space_group": "Cccm", "property": "optical response and colour of a metal", "method": {"name": "r²SCAN", "program": "dft", "known_error": "In our tests on 21 metals, its reflectance near 633 nm missed the measured one by 4 percentage points in the median, but by 19 to 28 in copper, TiN and AuAl₂, and in an earlier test by 38 in VN."}, "notes": ["The spectrum is that of independent particles, without local fields or spin–orbit coupling. The free electrons' damping isn't calculated, but taken as 0.1 eV. The transitions between bands are smeared by 0.1 eV, and their lifetimes, which would smooth peaks and dips, are left out.", "A reflectance is a flat surface's at normal incidence, and the colour is that of its mirror reflection in daylight. They and ε are means over polarisations. The film is free-standing and has that mean ε, and the sunlight is AM1.5G. The sphere is far smaller than the wavelength, and a value for a range is a mean over photon energy.", "r²SCAN puts the filled d bands of Ag too high, so any transitions from them begin too low, in a true metal by some tenths of an eV.", "The lowest plasmon is taken as the first energy at which ε₁ rises through zero with an ε₂ under 2, or under 5 if that zero is sharp. The strongest peak of energy loss can lie far higher. Over 8 eV ε₁ often grazes zero, so the plasmon can be many eV wide, and another zero could have counted. Its energy hasn't been tested against measurement."], "values": {"unscreened_plasma_energy_of_free_electrons_eV": 3.92, "least_unscreened_plasma_energy_over_polarisations_eV": 2.29, "polarisation_of_plasmon_and_onset": "along c", "lowest_plasmon_eV": 13.31, "interband_onset_eV": null, "reflectance_percent": {"450 nm": 64, "550 nm": 67, "633 nm": 67, "650 nm": 67}, "permittivity_at_633_nm": {"ε1": -12, "ε2": 35}, "interband_ε2": {"0.5 eV": 27, "0.75 eV": 32, "1 eV": 38, "1.25 eV": 42, "1.5 eV": 48, "2 eV": 33, "3 eV": 9.3, "5 eV": 8.2}, "plasmonic_quality_−ε1/ε2_at_633_nm": 0.33, "colour_CIELAB": {"L*": 85, "a*": -1, "b*": 3, "C*": 3}, "sunlight_absorbed_by_an_opaque_piece_percent": 36, "daylight_through_a_10_nm_film_percent": 15, "width_of_hyperbolic_range_eV": 0.0, "absorption_of_a_small_sphere_in_water_um2_per_um3": {"400 to 700 nm": 14, "700 to 1350 nm": 3.0}, "mean_interband_ε2_from_800_to_2500_nm": 38}, "structure": {"cell": {"a": 8.111, "b": 14.082, "c": 5.641}, "sites": [["Zr", "4a", 0, 0, 0.25], ["Zr", "8h", 0, 0.3344, 0.25], ["Ag", "8l", 0.1591, 0.1668, 0], ["Ag", "8l", 0.1707, 0.5039, 0], ["Zn", "8l", 0.17, 0.8294, 0]], "relaxed_in": "r²SCAN", "starting_structure": "a calculated one from the Alexandria database"}, "ground_state": {"method": "r²SCAN", "program": "dft", "energy_above_hull_meV_per_atom": 24, "magnetic_order": "none"}, "notes_on_the_results": {"notes": ["The free electrons' plasma energy is 3.92 eV (2.3 along a, 2.3 along b and 6.0 along c). The plasmon is given for light polarised along c, where the crystal conducts best. That polarisation's ε₁ first rises through zero at 0.77 eV, but with an ε₂ of 40 that is too damped to count as a plasmon. The lowest zero that is sharp, or has little loss, is the plasmon at 13.31 eV.", "Up to 8 eV, the mean ε₂ of the transitions between bands has local peaks of 48 at 1.5 eV and 9.3 at 5.4 eV. For light polarised along c, the ε₂ of the transitions between bands is already over 1 at 0.3 eV, the lowest energy that is looked at, so no onset is given. A clear window, in which it stays under 1 just above the plasmon, is looked for only where the plasmon lies under 5 eV.", "At 633 nm, by axis, ε is −5.4 + 28i along a, −8.8 + 29i along b and −21 + 49i along c. Depending on the polarisation, it reflects 62% along a, 65% along b and 74% along c, a contrast of 12 points.", "Between 0.5 and 5 eV, a small sphere of it in water absorbs with its most prominent peak at 4.34 eV, where its cross-section for each volume is 65 μm² per μm³ and ε is −3.6 + 3.9i for the polarisation that absorbs most. The sphere's plasmon needs ε₁ near −3.5 and a small ε₂.", "From 3.90 eV to 5.46 eV, ε₁ is negative for one polarisation and positive for another, and that is the widest of several such stretches. But to count as hyperbolic it has to be larger in size than ε₂ in both, and no such range is 0.05 eV wide. Within that stretch it comes nearest at 4.48 eV, where ε is 3.3 + 6.0i along a, 3.1 + 5.9i along b and −2.3 + 4.1i along c."]}, "run_times": {"this_property": ["r²SCAN single point with independent-particle optics (18 atoms, 192 k-points, 125 empty bands, k·p interpolation between the k-points): 58 min on 4 vCPUs (AMD EPYC 9R45)."]}}